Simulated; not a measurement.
{"formula": "ZnMo2O4", "space_group": "Fd-3m", "property": "Bader charges", "method": {"name": "r²SCAN+U (U = 2.7 eV on Mo), with Bader's analysis of the density", "program": "our DFT code", "known_error": "In our tests on over 100 crystals, our DFT code's and VASP's mean charges of an element differed by 0.01 e in the median, and by about 0.3 e at most, in perchlorates, where our DFT code's match a calculation with all the electrons."}, "notes": ["A Bader charge is not an oxidation state: in a salt it's usually smaller, and in an alloy it also counts how the atoms share the space.", "Our own script averages the atoms' charges, and gives any maximum of the density on a bond between two like atoms of a non-metal or metalloid to those atoms.", "The remaining notes are on the crystal's structure and ground state.", "The gap in r²SCAN+U may be too narrow, but a U on Mo or W can also open a gap in a crystal that is really a metal.", "r²SCAN+U can choose the wrong magnetic order, or give one to a crystal that really has none."], "caution": "The crystal's structure or ground state is in some doubt; see the notes after the results.", "structure": {"origin_choice": 2, "cell": {"a": 8.763}, "sites": [["Zn", "8a", 0.125, 0.125, 0.125], ["Mo", "16d", 0.5, 0.5, 0.5], ["O", "32e", 0.2558, 0.2558, 0.2558]], "relaxed_in": "r²SCAN+U (U = 2.7 eV on Mo)", "starting_structure": "a calculated one from the Materials Project"}, "values": {"mean_charges_e": {"Zn": 1.35, "Mo": 1.91, "O": -1.29}, "mean_basin_volumes_Å3": {"Zn": 11.2, "Mo": 12.0, "O": 12.2}}, "ground_state": {"method": "r²SCAN+U", "program": "our DFT code", "energy_above_hull_meV_per_atom": 0, "magnetic_order": "antiferromagnetic"}, "notes_on_the_results": {"notes": ["The remaining notes are on the crystal's structure and ground state.", "The crystal's relaxation began in space group R-3m with 14 atoms in the primitive cell, and ended within 0.03 Å of the higher symmetry of space group Fd-3m.", "In its magnetic order, a distortion strains the crystal by up to 0.9% and shifts atoms by up to 0.04 Å, which is averaged out in the structure that is given.", "A U works against bonds between atoms of Mo or W, and favours moments in their place: in our tests with r²SCAN, it removed the pairs of MoO₂'s measured structure, and took the real La₂Mo₂O₇ from 9 to 67 meV per atom above the hull. Here such atoms have moments and lie near enough to bond, so those moments, the structure and any gap may be false, and the crystal may seem more stable than it is."]}, "run_times": {"this_property": ["Our DFT code, r²SCAN+U single point with Bader charges (28 atoms, 108 k-points, spin-polarised): 1.7 min on 16 vCPUs (Intel Xeon)."]}}